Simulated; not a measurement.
{"formula": "CaCd2O3", "space_group": "P-3m1", "property": "effective masses", "method": {"name": "r²SCAN without spin–orbit coupling or phonons, as the bare bands' conductivity masses, averaged over each edge's carriers at 300 K", "program": "The DFT code and BoltzTraP2 26.3.1", "known_error": "In our tests against HSE06 with spin–orbit coupling, r²SCAN's mean masses were 8% off for the electrons of 12 semiconductors and 13% off for the holes of nine, which were mostly too light."}, "notes": ["A carrier's mass is the harmonic mean over directions.", "The distance to the next band is the least at one k-point, among the states within 0.1 eV of the edge.", "The remaining notes are on the crystal's structure and ground state.", "The gap of an oxide of Zn, Cd, In or tetravalent Sn in r²SCAN is often half the real one."], "caution": "The crystal's structure or ground state is in some doubt; see the notes after the results.", "values": {"electron_mass_mₑ": 0.26, "electron_masses_by_direction_mₑ": {"in the ab plane": 0.25, "along c": 0.28}, "electron_density_of_states_mass_mₑ": 0.26, "effective_density_of_conduction_states_at_300_K_per_cm3": 3.2e+18, "conduction_bottom_at": "Γ", "distance_to_the_next_conduction_band_eV": 3.39, "hole_mass_mₑ": 1.1, "hole_masses_by_direction_mₑ": {"in the ab plane": 0.9, "along c": 1.9}, "hole_density_of_states_mass_mₑ": 2.9, "effective_density_of_valence_states_at_300_K_per_cm3": 1.3e+20, "valence_top_at": "Γ", "distance_to_the_next_valence_band_eV": 0.0}, "structure": {"cell": {"a": 3.365, "c": 8.087}, "sites": [["Ca", "1a", 0, 0, 0], ["Cd", "2d", "1/3", "2/3", 0.334], ["O", "1b", 0, 0, 0.5], ["O", "2d", "1/3", "2/3", 0.8348]], "relaxed_in": "r²SCAN", "starting_structure": "a calculated one from the Open Quantum Materials Database"}, "ground_state": {"method": "r²SCAN", "program": "dft", "energy_above_hull_meV_per_atom": 5, "magnetic_order": "none"}, "notes_on_the_results": {"notes": ["Two bands meet at the valence top, to within 5 meV.", "The remaining notes are on the crystal's structure and ground state.", "The crystal lies 5 meV per atom above another structure of this formula, one from Alexandria in space group Immm."]}, "run_times": {"this_property": ["r²SCAN single point with band energies, 5 runs (6 atoms, 144 k-points): from 9 s (bands at 78 k-points) to 21 s (bands at 320 k-points) on 4 vCPUs (Intel Xeon), summing to 78 s.", "BoltzTraP2, band interpolation and Boltzmann transport (6 atoms, 5 bands, 587 irreducible k-points): 13 s on 4 vCPUs (Intel Xeon).", "Together these used 6.1 vCPU-minutes."]}}